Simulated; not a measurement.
{"formula": "V3MnRu2", "space_group": "P4/mmm", "property": "optical response and colour of a metal", "method": {"name": "r²SCAN", "program": "dft", "known_error": "In our tests on 21 metals, its reflectance near 633 nm missed the measured one by 4 percentage points in the median, but by 19 to 28 in copper, TiN and AuAl₂, and in an earlier test by 38 in VN."}, "notes": ["The spectrum is that of independent particles, without local fields or spin–orbit coupling. The free electrons' damping isn't calculated, but taken as 0.1 eV. The transitions between bands are smeared by 0.1 eV, and their lifetimes, which would smooth peaks and dips, are left out.", "A reflectance is a flat surface's at normal incidence, and the colour is that of its mirror reflection in daylight. They and ε are means over polarisations. The film is free-standing and has that mean ε, and the sunlight is AM1.5G. The sphere is far smaller than the wavelength, and a value for a range is a mean over photon energy. The dip is the lowest clear local minimum from 390 to 750 nm, and its place is only rough.", "These are the figures of the magnetic order that is given, and can change much with that order. The plasma energy and colour can be far off if the moments are false.", "The lowest plasmon is taken as the first energy at which ε₁ rises through zero with an ε₂ under 2, or under 5 if that zero is sharp. The strongest peak of energy loss can lie far higher. Over 8 eV ε₁ often grazes zero, so the plasmon can be many eV wide, and another zero could have counted. Its energy hasn't been tested against measurement.", "The remaining notes are on the crystal's structure and ground state.", "r²SCAN can give a metal moments that are too large, or that the real one lacks, and can choose the wrong order."], "structure": {"cell": {"a": 2.986, "c": 8.942}, "sites": [["V", "1a", 0, 0, 0], ["V", "2g", 0, 0, 0.3385], ["Mn", "1d", 0.5, 0.5, 0.5], ["Ru", "2h", 0.5, 0.5, 0.1674]], "relaxed_in": "r²SCAN", "starting_structure": "a calculated one from the Alexandria database"}, "values": {"unscreened_plasma_energy_of_free_electrons_eV": 5.03, "least_unscreened_plasma_energy_over_polarisations_eV": 4.17, "polarisation_of_plasmon_and_onset": "across c", "lowest_plasmon_eV": 10.92, "interband_onset_eV": null, "reflectance_percent": {"450 nm": 56, "550 nm": 58, "633 nm": 57, "650 nm": 57}, "permittivity_at_633_nm": {"ε1": 7.8, "ε2": 31}, "dip_in_reflectance": {"wavelength_nm": 740, "reflectance_percent": 56}, "interband_ε2": {"0.5 eV": 74, "0.75 eV": 41, "1 eV": 32, "1.25 eV": 34, "1.5 eV": 28, "2 eV": 31, "3 eV": 31, "5 eV": 12}, "colour_CIELAB": {"L*": 80, "a*": 0, "b*": 1, "C*": 1}, "sunlight_absorbed_by_an_opaque_piece_percent": 38, "daylight_through_a_10_nm_film_percent": 14, "width_of_hyperbolic_range_eV": 0.0, "absorption_of_a_small_sphere_in_water_um2_per_um3": {"400 to 700 nm": 8.3, "700 to 1350 nm": 4.4}, "mean_interband_ε2_from_800_to_2500_nm": 38}, "ground_state": {"method": "r²SCAN", "program": "dft", "energy_above_hull_meV_per_atom": 48, "magnetic_order": "ferrimagnetic"}, "notes_on_the_results": {"notes": ["The free electrons' plasma energy is 5.03 eV (5.4 across c and 4.2 along c). The plasmon is given for light polarised across c, where the crystal conducts best. That polarisation's ε₁ first rises through zero at 1.19 eV, but with an ε₂ of 31 that is too damped to count as a plasmon. The lowest zero that is sharp, or has little loss, is the plasmon at 10.92 eV.", "For light polarised across c, the ε₂ of the transitions between bands is already over 1 at 0.3 eV, the lowest energy that is looked at, so no onset is given. A clear window, in which it stays under 1 just above the plasmon, is looked for only where the plasmon lies under 5 eV.", "At 633 nm, depending on the polarisation, it reflects 58% across c and 55% along c, a contrast of 3 points.", "The absorption of a small sphere of it in water has no strong, clear peak between 0.5 and 5 eV, but rises to 37 μm² per μm³ by 5 eV. The sphere's plasmon needs ε₁ near −3.5 and a small ε₂.", "From 1.20 eV to 1.57 eV, ε₁ is negative for one polarisation and positive for another, and that is the widest of several such stretches. But to count as hyperbolic it has to be larger in size than ε₂ in both, and no such range is 0.05 eV wide. Within that stretch it comes nearest at 1.42 eV, where ε is 3.2 + 28i across c and −3.9 + 35i along c."]}, "run_times": {"this_property": ["r²SCAN single point with independent-particle optics (6 atoms, 1,152 k-points, 103 bands, k·p interpolation between the k-points, spin-polarised): 2.2 min on 4 vCPUs (AMD EPYC)."]}}